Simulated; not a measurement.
{"formula": "FeAsS", "space_group": "P2_1/c", "property": "point defect", "of": {"defect": "F on S's site"}, "method": {"name": "HSE06 supercell at one k-point, with the atoms held where r²SCAN left them after a search in PBEsol, and corrected for its size", "program": "VASP 6.6.1, with our DFT code for the band gap and the permittivities, and pydefect 0.10.1 for the correction"}, "notes": ["Charges from +1 to −3 were calculated, in a supercell of 72 atoms whose images lie 10.7 Å apart. There, at one mean-value k-point, away from Γ, VASP relaxed 20 defect structures with PBEsol, and then, with r²SCAN, the best at each charge that the defect held. A relaxation stops, often at its first step in the second functional, once it is predicted to gain under 4 meV more in the first or 8 meV in the second, and that gain is counted. One that runs out of steps may have up to 50 meV left. The size correction (after Kumagai and Oba) uses a static permittivity of 29 to 33 by axis.", "HSE06 may make the gap of a non-magnetic compound of Fe far too wide, as it does pyrite's by over 1 eV, so levels may lie nearer one edge or both than is given."], "caution": "Some of these results are doubtful; see the notes after them.", "structure": {"cell": {"a": 5.697, "b": 5.643, "c": 5.714, "beta": 111.72}, "sites": [["Fe", "4e", 0.2126, 0.0087, 0.2038], ["As", "4e", 0.3527, 0.6304, 0.1288], ["S", "4e", 0.1523, 0.1304, 0.8225]], "relaxed_in": "r²SCAN", "starting_structure": "a measured one from the Crystallography Open Database"}, "values": {"host_band_gap_eV": 1.28, "stable_charges": null, "transition_levels": null}, "ground_state": {"method": "r²SCAN", "program": "our DFT code", "energy_above_hull_meV_per_atom": 5, "magnetic_order": "none"}, "notes_on_the_results": {"notes": ["VASP then ran HSE06 on four of the defect's structures and on the perfect cell, with the atoms held. Those are the states that were stable in r²SCAN or might become so, and the hybrid hasn't tested any other charge. The valence-band top is the perfect cell's highest level, moved by r²SCAN's step from its k-point to the true top, and the gap of 1.3 eV is HSE06's by our DFT code.", "The defect seems to be neutral at every Fermi level, with no level found in the gap. No positive state was found to be stable in the gap. No negative state was found to be stable in the gap.", "Counting from the valence-band top, the study from r²SCAN's energies, in the same gap, has (+1/0) at 0.47 eV; (0/−1) at 1.27 eV.", "At a charge of 0, with one unpaired electron, it has 3 Fe at 2.13 to 2.31 Å, where S had 3 Fe at 2.17 to 2.21 Å and 1 As at 2.37 Å (of which 1 As is now 2.60 Å away).", "In HSE06 some of the charge is in a band at a charge of −2, so that state is left out.", "At a charge of 0, HSE06 leaves a force of 1.4 eV/Å, net of any in the perfect cell, on an atom, so that state might gain up to some tenths of an eV by relaxing.", "At a charge of 0 the host's own atoms have taken moments in the hybrid, which the runs without spin lack. That can make it far too stable, so these levels and energies can't be trusted.", "In our runs such a defect very seldom keeps an odd electron at every Fermi level, so another stable charge and its level may well have been missed. Only the nearest neighbours are listed, so longer bonds may be left out.", "In r²SCAN another spin lay about as low at a charge of −1. The hybrid wasn't run with that spin, so such a charge may be more stable than it seems here.", "The remaining notes are on the crystal's structure and ground state.", "At its size, the gap in r²SCAN is typically 20 to 40% too narrow, by our tests, and can be under half the real one."], "on_the_method": {"known_error": "Twenty donors' levels were 0.13 eV from measured ones on average, but the eight deeper than 0.1 eV were 0.3 off and the worst 1.2."}}, "run_times": {"this_property": ["Our DFT code, r²SCAN single point (12 atoms, 48 k-points): 8 s on 4 vCPUs (AMD EPYC).", "Our DFT code, HSE06 single point with band energies (12 atoms, 96 k-points, bands at 7 k-points): 3.3 min on 16 vCPUs (AMD EPYC).", "Our DFT code, HSE06 single point (12 atoms, 96 k-points): 1.8 min on 16 vCPUs (AMD EPYC).", "Our DFT code, r²SCAN single point with band energies (12 atoms, 5×5×5 k-mesh, bands at 4 k-points): 16 s on 4 vCPUs (AMD EPYC).", "Our DFT code, r²SCAN DFPT Γ-point phonons, permittivity and Born charges with their ground state (12 atoms, 150 k-points, further k-points of its own for the field's response): 57 s on 16 vCPUs (AMD EPYC).", "pydefect, finite-size charge corrections, 25 runs: 1 to 3 s each on 4 vCPUs (AMD EPYC), summing to 56 s.", "Its runs, timed or not, include those on the perfect crystal, and the semilocal search for the defect's structures."]}}